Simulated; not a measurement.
{"formula": "K3LiPb2O6", "space_group": "C2/m", "property": "electric field gradients and quadrupole couplings", "method": {"name": "r²SCAN", "program": "dft", "known_error": "In our tests on 74 crystals, 83 quadrupole couplings of various elements lay typically 10% from the measured ones, and within 25% four times in five, though small ones can be far off."}, "notes": ["The gradients are for atoms at rest. Vzz is the tensor's principal value of largest size. A coupling is the size of eQVzz/h, for the isotope's tabulated quadrupole moment Q (Stone, IAEA, INDC(NDS)-0833, 2021). A site's number counts its element's sites in the structure's order.", "Spin–orbit coupling is left out, which can move the gradients at and beside Pb. In our tests it moved some heavy elements' by next to nothing, and Bi's in Bi₂Se₃ by over half.", "We haven't compared a gradient at Pb with measurement, so the known error doesn't cover it.", "The remaining notes are on the crystal's structure and ground state.", "The gap in r²SCAN is typically 20 to 30% too narrow, by our tests."], "structure": {"cell": {"a": 5.774, "b": 10.045, "c": 6.4, "beta": 107.22}, "sites": [["K", "2a", 0, 0, 0], ["K", "4g", 0, 0.3431, 0], ["Li", "2d", 0, 0.5, 0.5], ["Pb", "4h", 0, 0.167, 0.5], ["O", "4i", 0.2161, 0, 0.6872], ["O", "8j", 0.2399, 0.3242, 0.6938]], "relaxed_in": "r²SCAN", "starting_structure": "a calculated one from the Alexandria database"}, "values": {"sites": {"K1": {"Vzz_1e21_V_per_m2": -4.95, "asymmetry": 0.03, "isotope": "39K", "quadrupole_coupling_size_MHz": 7.21, "highest_NQR_line_MHz": 3.61}, "K2": {"Vzz_1e21_V_per_m2": -4.84, "asymmetry": 0.04, "isotope": "39K", "quadrupole_coupling_size_MHz": 7.06, "highest_NQR_line_MHz": 3.53}, "Li": {"Vzz_1e21_V_per_m2": 0.072, "asymmetry": 0.6, "Vzz_axis": "at 70° to its shortest bond (to O)", "isotope": "7Li", "quadrupole_coupling_size_MHz": 0.07, "highest_NQR_line_MHz": 0.037}, "Pb": {"Vzz_1e21_V_per_m2": 9.85, "asymmetry": 0.12}, "O1": {"Vzz_1e21_V_per_m2": -7.67, "asymmetry": 0.79, "isotope": "17O", "quadrupole_coupling_size_MHz": 4.75, "highest_NQR_line_MHz": 1.3}, "O2": {"Vzz_1e21_V_per_m2": -7.86, "asymmetry": 0.72, "isotope": "17O", "quadrupole_coupling_size_MHz": 4.86, "highest_NQR_line_MHz": 1.35}}}, "ground_state": {"method": "r²SCAN", "program": "dft", "energy_above_hull_meV_per_atom": 0, "magnetic_order": "none"}, "run_times": {"this_property": ["r²SCAN single point with electric field gradients (12 atoms, 245 k-points): 23 s on 4 vCPUs (Intel Xeon)."]}}